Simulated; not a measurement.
{"series": "Knocking atoms off aminated monoclinic HfO₂(001), with 3.8 bridging NH₂ and 3.8 bridging OH per nm², then modified (added HF: 6 in the cell, or 5.7 per nm²), along the normal", "what_changes": "the kicked atoms", "about": "These values are gathered from the members' own records, and the series may have further members that aren't given here. A pair of members is compared in the methods that have both. The methods disagree on it if two put it in opposite orders, each by more than any stated margin, and it's otherwise too close to tell if one is within that margin. Signs are counted likewise. A percentage is null where the mean size is within the margin. Agreement between methods doesn't show that they're right.", "quantities": [{"quantity": "the least kick that takes it off, in eV", "methods_and_checks": ["Molecular dynamics in r²SCAN in VASP, on few k-points, with each threshold found to within 3%. Where surfaces are compared, each has one site, chosen for its few bonds to the host, and beside a foreign atom if any is. It needn't be the easiest site. A group's atoms all get the same velocity, and the threshold for a recoil of just one of them could be quite different. A sample was searched again in other functionals. Three thresholds in r²SCAN were checked against electron-beam damage. A threshold's largest part is the energy to free an atom, which was checked by 24 elements' cohesive energies, without zero-point or spin–orbit terms. In r²SCAN those are a mean of 0.36 eV (6%) off, and the differences between elements 0.51 eV (25%), of which 94% have the right sign. The three thresholds meet the marks that were set beforehand, and those differences miss theirs, of 20%. Neither check has a surface of this sort, so it's unchecked."], "members": [{"member": "F from atom 79, with 1 bond to Hf", "note": "Its own record lists doubts.", "r²SCAN": 8.4}, {"member": "HfF from atom 70, with 6 bonds to F and O", "note": "HfF₃O leaves. It probably has to squeeze past another atom. Its own record lists doubts.", "r²SCAN": 16.1}, {"member": "NH₃ from atom 76, with 0 bonds to the rest", "r²SCAN": 0.593}]}, {"quantity": "the frozen removal energy, in eV", "methods_and_checks": ["In VASP, on few k-points. The energy to take the kicked atoms far away with every atom frozen, theirs and the slab's, as single points on the r²SCAN structure. The slab and the free atoms are each neutral, and each the lowest that a few starting spins led to. The other methods start from r²SCAN's electronic states, and only rVV10 has long-range dispersion. Nothing relaxes, so it's more than a desorption energy. It can't be measured."], "members": [{"member": "F from atom 79, with 1 bond to Hf", "note": "Its own record lists doubts.", "r²SCAN": 7.34, "r²SCAN+rVV10": 7.39, "PBEsol": 7.58, "RPBE": 6.88, "HSE06": 7.14}, {"member": "HfF from atom 70, with 6 bonds to F and O", "note": "Its own record lists doubts.", "r²SCAN": 20.82, "r²SCAN+rVV10": 21.25, "PBEsol": 20.84, "RPBE": 18.19, "HSE06": 20.59}, {"member": "NH₃ from atom 76, with 0 bonds to the rest", "r²SCAN": 0.7, "r²SCAN+rVV10": 0.8, "PBEsol": 0.75, "RPBE": 0.42, "HSE06": 0.63}], "agreement": {"margin": 0.1, "all methods": {"on_each_member's_sign": {"agree": 3, "disagree": 0}, "on_each_pair's_order": {"agree": 3, "disagree": 0}}, "r²SCAN+rVV10 against r²SCAN": {"on_each_member's_sign": {"agree": 3, "disagree": 0}, "on_each_pair's_order": {"agree": 3, "disagree": 0}, "mean_difference": 0.193, "mean_absolute_difference_as_percent_of_the_mean_size": 2.0, "mean_absolute_difference_in_changes_between_members_as_percent_of_their_mean_size": 1.9}, "PBEsol against r²SCAN": {"on_each_member's_sign": {"agree": 3, "disagree": 0}, "on_each_pair's_order": {"agree": 3, "disagree": 0}, "mean_difference": 0.103, "mean_absolute_difference_as_percent_of_the_mean_size": 1.1, "mean_absolute_difference_in_changes_between_members_as_percent_of_their_mean_size": 1.1}, "RPBE against r²SCAN": {"on_each_member's_sign": {"agree": 3, "disagree": 0}, "on_each_pair's_order": {"agree": 3, "disagree": 0}, "mean_difference": -1.12, "mean_absolute_difference_as_percent_of_the_mean_size": 11.7, "mean_absolute_difference_in_changes_between_members_as_percent_of_their_mean_size": 11.7}, "HSE06 against r²SCAN": {"on_each_member's_sign": {"agree": 3, "disagree": 0}, "on_each_pair's_order": {"agree": 3, "disagree": 0}, "mean_difference": -0.167, "mean_absolute_difference_as_percent_of_the_mean_size": 1.7, "mean_absolute_difference_in_changes_between_members_as_percent_of_their_mean_size": 0.8}}}]}